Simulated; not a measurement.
{"formula": "V6Fe5Co", "space_group": "Immm", "property": "magnetic moments under pressure", "method": {"name": "r²SCAN, from cells of slightly less and more volume with the shape and atoms relaxed, at 0 K", "program": "dft", "known_error": "In our tests of r²SCAN on three strongly magnetic metals, the net moment's fall with pressure was within 12% of the measured one in two of them, but three times too small in YFe₂, and in 29 crystals whose d ln m/d ln V was 1 or more, another meta-GGA found no magnetic order in half, and typically differed by a factor of two in the rest."}, "notes": ["r²SCAN can give V, Cr or Mn moments that are too large, or that the real metal lacks, and may then make it far too soft. In one test, on ten metals in which a third or more of the atoms were of those elements and had at least 1 μB, three bulk moduli were 24 to 43% below the measured ones, and the rest within 18%.", "The remaining notes are on the crystal's structure and ground state.", "r²SCAN puts the magnetic metals Cr, Fe and Co too low in energy beside many of their compounds, so one that has been made can seem unstable, most of all where that element is among its competing phases.", "r²SCAN can give a metal moments that are too large, or that the real one lacks, and can choose the wrong order."], "structure": {"cell": {"a": 4.126, "b": 5.832, "c": 12.403}, "sites": [["V", "4g", 0, 0.2493, 0], ["V", "8l", 0, 0.2495, 0.3331], ["Fe", "2b", 0, 0.5, 0.5], ["Fe", "4i", 0, 0, 0.1677], ["Fe", "4j", 0.5, 0, 0.3377], ["Co", "2c", 0.5, 0.5, 0]], "relaxed_in": "r²SCAN", "starting_structure": "a calculated one from the Alexandria database"}, "values": {"log_moment_slope_with_log_volume": 2.81, "hydrostatic_bulk_modulus_GPa": 132}, "ground_state": {"method": "r²SCAN", "program": "dft", "energy_above_hull_meV_per_atom": 84, "magnetic_order": "ferrimagnetic"}, "notes_on_the_results": {"notes": ["With 2% less and more volume (steps of 0.02 in ln V), and the shape and atoms relaxed, in the same magnetic order, the pressure changes by +2.83 and −2.44 GPa, which is a bulk modulus of 132 GPa. Each 1% of volume changes a by 0.32%, b by 0.34% and c by 0.34%.", "The integral of the spin density's size, which is 1.81 μB per atom, changes by −5.48% when squeezed and by +5.76% when stretched, so d ln m/d ln V is 2.81. The net moment changes by +0.148 and −0.259 μB per formula unit."]}, "run_times": {"this_property": ["r²SCAN relaxation in a fixed cell, 6 runs (12 atoms, 576 k-points, spin-polarised): from 18 s (2 steps) to 2.5 min (3 steps) on 16 vCPUs, summing to 5.3 min."]}}